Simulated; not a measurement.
{"formula": "NiSO4·H2O", "space_group": "C2/c", "property": "the elastic constants, and the bulk, shear and Young's moduli", "method": {"name": "small strains, starting from the crystal as relaxed in r²SCAN+U (U = 2.4 eV on Ni)", "program": "our DFT code", "run_in": "r²SCAN+U", "as_run": ["Our DFT code strained the relaxed crystal, in r²SCAN+U."], "by_quantity": ["bulk modulus: r²SCAN+U, Hill's mean"], "in_general": "The cell is strained slightly along each independent direction, its atoms are relaxed, and the elastic constants are read from the stresses, in the ground state's own method and magnetic order. The moduli are Hill's means for a dense polycrystal at 0 K. They say how a perfect crystal gives at first, and nothing of when it yields or breaks. Our DFT code, VASP or ABINIT gives the forces and stresses, and our own scripts fit the constants to them. Outside our DFT code they also relax the atoms, and they correct VASP's stress for its cutoff."}, "notes": ["Our DFT code strained the relaxed crystal, in r²SCAN+U."], "values": {"bulk_modulus_in_GPa": 68, "shear_modulus_in_GPa": 34, "Young's_modulus_in_GPa": 87}, "structure": {"cell": {"a": 6.762, "b": 7.693, "c": 7.409, "beta": 116.82}, "sites": [["Ni", "4c", 0.25, 0.25, 0], ["H", "8f", 0.0871, 0.0454, 0.7038], ["S", "4e", 0, 0.4107, 0.25], ["O", "4e", 0, 0.8793, 0.25], ["O", "8f", 0.0162, 0.302, 0.0943], ["O", "8f", 0.2009, 0.4767, 0.8425]], "relaxed_in": "r²SCAN+U (U = 2.4 eV on Ni)", "starting_structure": "a measured one from the Crystallography Open Database"}, "notes_on_the_results": {"notes": ["Elastic constants in GPa (atoms relaxed under strains of about 1%, x along a and y in the plane of a and b): C₁₁ = 165, C₁₂ = 71.1, C₁₃ = 40.3, C₂₂ = 99.6, C₂₃ = 34.9, C₃₃ = 99.2, C₄₄ = 35.9, C₅₅ = 46.5, C₆₆ = 25.5, C₁₅ = −30.4, C₂₅ = −8.5, C₃₅ = −7.8, C₄₆ = 7.0.", "A polycrystal, by Hill's mean: bulk modulus 68.1 GPa, shear modulus 33.7 GPa, Young's modulus 86.8 GPa, Poisson's ratio 0.29."]}, "run_times": {"this_calculation": ["Our DFT code, r²SCAN+U relaxation in a fixed cell for the elastic constants, 9 runs (36 atoms, 60 k-points, spin-polarised): from 37 s (4 steps) to 2.0 min (7 steps) on 16 vCPUs, summing to 11 min."]}}